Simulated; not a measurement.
{"formula": "PbCrO(BO3)", "space_group": "Pnma", "property": "surface energy and band edges", "of": {"face": "(1 0 0)", "termination": "O (out of 3 O), with B at 0.76 Å, 2 O (out of 3 O) at 1.14 Å and O at 1.62 Å beneath it as cut"}, "method": {"name": "r²SCAN+U (U = 1 eV on Cr) on a slab, with HSE06 for the band edges that are marked so", "program": "dft", "known_error": "Magnets with a gap are untested, and on ten faces of other crystals ionisation energies were on average 0.8 eV too low in r²SCAN and 0.4 eV off in HSE06, and up to 1.7 and 1.1 too low. No slab in those tests had a U."}, "notes": ["The slab was started in the crystal's magnetic order, and no other was tried at the face.", "The band edges are the crystal's own, and leave out the face's states in the gap.", "The moments are sizes, for each element's outermost atoms, however deep those lie. Each is within a sphere whose radius is about 0.4 of its atom's shortest bond, so a change in that bond at the face changes the value by that alone.", "The cut isn't flat, but goes round some atoms.", "The cut breaks 8.3 Cr–O (2.05 Å) and 4.1 Pb–O (2.32 Å) bonds per nm², for the two new faces together.", "With a U, the d or f electrons at a face may have several states, and no other was sought.", "The slab is bare and stoichiometric. A learned potential (PET-OMat) chose its cut and starting positions, from which r²SCAN+U relaxed it, with its middle held. A reconstruction may have been missed.", "The remaining notes are on the crystal's structure and ground state.", "In our tests on oxides, the gap in r²SCAN with a U missed measured ones by 0.5 eV on average, and was about as often too wide as too narrow.", "With spin–orbit coupling a gap in r²SCAN+U is usually too narrow, so it needn't be nearer the real one than the gap without.", "r²SCAN+U can choose the wrong magnetic order, or give one to a crystal that really has none."], "structure": {"cell": {"a": 7.079, "b": 5.974, "c": 8.087}, "sites": [["Pb", "4c", 0.0698, 0.25, 0.3654], ["Cr", "4a", 0, 0, 0], ["B", "4c", 0.276, 0.25, 0.7652], ["O", "4c", 0.1688, 0.25, 0.9084], ["O", "4c", 0.3973, 0.25, 0.3772], ["O", "8d", 0.1695, 0.5501, 0.195]], "relaxed_in": "r²SCAN+U (U = 1 eV on Cr)", "starting_structure": "a measured one from the Crystallography Open Database", "slab": {"atoms": 84, "thickness_A": 21.2, "surface_cell": {"a": 5.97, "b": 8.09, "gamma": 90.0}}}, "values": {"surface_energy_J_per_m2": 1.26, "ionisation_energy_eV": 6.19, "electron_affinity_eV": 3.73, "ionisation_energy_hse06_eV": 6.94, "electron_affinity_hse06_eV": 3.54, "gap_at_face_eV": 1.16, "filled_surface_states_above_valence_top_eV": 0.33, "empty_surface_states_below_conduction_bottom_eV": 0.97, "tensile_surface_stress_averaged_over_directions_N_per_m": -0.9, "outer_atoms_move_out_from_slab_middle_A": {"O": -0.75}, "moment_within_spheres_of_topmost_atoms_μB": {"Cr": 2.34}, "their_moment_within_spheres_in_the_crystal_μB": {"Cr": 2.4}}, "ground_state": {"method": "r²SCAN+U", "program": "dft", "energy_above_hull_meV_per_atom": 0, "magnetic_order": "antiferromagnetic"}, "notes_on_the_results": {"notes": ["The values leave out spin–orbit coupling, which takes the crystal's gap from 2.46 to 2.27 eV, and can move both band edges."]}, "run_times": {"this_property": ["The learned potential PET-OMat, first guess at the structure, which DFT may not use (28 atoms): 14 s on 4 vCPUs (AMD EPYC).", "The learned potential PET-OMat, screening and relaxations of candidate slabs, 4 runs: from 98 s (at most 96 atoms, 1 face) to 7.7 min (at most 96 atoms, 8 faces) on 16 vCPUs (AMD EPYC), summing to 17 min.", "r²SCAN+U relaxation in a fixed cell, 8 runs (spin-polarised, cell with vacuum): from 50 s (56 atoms, 6 k-points, 6 steps) to 94 s (84 atoms, 6 k-points, 7 steps) on 16 vCPUs (AMD EPYC), summing to 8.9 min.", "r²SCAN+U single point, 15 runs (spin-polarised): from 7 s (28 atoms, 36 k-points) to 90 s (84 atoms, 12 k-points, cell with vacuum) on 16 vCPUs (AMD EPYC), summing to 10 min.", "r²SCAN+U single point with band energies, 4 runs (84 atoms, spin-polarised, cell with vacuum): from 2.0 min (8 k-points, bands at 18 k-points) to 2.5 min (12 k-points, bands at 22 k-points) on 16 vCPUs (AMD EPYC), summing to 9.0 min.", "r²SCAN+U single point with band energies (28 atoms, 24 k-points, bands at 1 k-point, spin-polarised): 45 s on 4 vCPUs (Intel Xeon).", "HSE06 single point with band energies (28 atoms, 24 k-points, bands at 3 k-points, spin-polarised): 62 s on 16 vCPUs (AMD EPYC).", "HSE06 single point, 4 runs (56 atoms, 6 k-points, spin-polarised, cell with vacuum): 2.8 to 5.5 min each on 16 vCPUs, summing to 16 min.", "Together these used 17 vCPU-hours.", "These runs were for 4 cuts of its faces together."]}}